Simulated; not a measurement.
{"property": "core-level binding energies and their shifts (XPS)", "surface": "hydroxylated α-Al₂O₃(0001), with 15.3 bridging OH per nm²", "species": "What this step leaves on the surface.", "step": "Later ligand exchange, on hydroxylated α-Al₂O₃(0001), with 15.3 bridging OH per nm²: first BCl₃ binds at O–H and loses Cl as HCl; and in this step the grafted group loses Cl as HCl to another O–H", "equation": "O–H* + O–BCl₂* → (O)₂BCl* + HCl", "notation": "A star marks what is bound to the surface. The atoms before a grafted atom count the surface's hydrogens that its ligands have taken, and it may be bonded to more.", "molecules": ["BCl₃, boron trichloride", "HCl, hydrogen chloride"], "structure_from": "r²SCAN+rVV10 in our DFT code relaxed it, after a search with a learned potential. In that functional the step's energy is -0.09 eV, where a negative one is downhill. That doesn't show that the step occurs, and the product may have lower forms.", "series": ["Core levels after a step on several surfaces: first BCl₃ binds at X–H and loses Cl as HCl; and in this step the grafted group loses Cl as HCl to another X–H, changing the surface", "Core levels after a step on hydroxylated α-Al₂O₃(0001), with 15.3 bridging OH per nm²: first MCl₃ binds at O–H and loses Cl as HCl; and in this step the grafted group loses Cl as HCl to another O–H, changing the central atom M", "Core levels after a step on hydroxylated α-Al₂O₃(0001), with 15.3 bridging OH per nm²: BCl₃ loses one Cl after another, the first as it arrives from the gas, changing the number of ligands already lost"], "slab": "The slab was cut from the bulk crystal, with 4 Al–O₃–Al layers, of which the lowest is held. Each outer Al was replaced by three H. Its back is bare and relaxed. Here its cell has 49 Al, 84 O, 19 H, B and Cl in all, on 1.37 nm², which makes 0.73 of the added species per nm².", "definition": "A binding energy is the energy that takes one electron out of that atom's core shell, with the other electrons relaxed and the nuclei held, as in the main line of an X-ray photoelectron spectrum (XPS). It counts from the clean face's vacuum level, with the substrate's own lines held where they are on the clean face, as spectra are aligned in practice. A measured spectrum counts from the sample's Fermi level, and so lies several eV lower, so it's the distances between the lines here, the substrate's included, that compare with one. A shift is this line less the other, so that a positive one is a higher binding energy. Its initial-state part is the change in the depth of the shell's Kohn–Sham level without a hole, and its final-state part is the rest, which is negative where the hole is better screened. Satellites, multiplets and vibrations are left out.", "method": "Plane-wave PAW DFT in VASP 6.6.1, in r²SCAN, HSE06 and PBEsol, all on that one structure, with a cutoff of 450 eV, real-space projectors, Gaussian smearing of 0.05 eV, the Γ point, and the Coulomb kernel cut off across the vacuum. The PAW files are Al_GW, O, H, B and Cl_GW. Each energy is the difference of two self-consistent total energies, with and without the hole (ΔSCF). The hole is spherical and has no spin, and the rest of the core is frozen. The runs have no spin. The electron leaves the slab. Our own classical correction turns the thin slab, with a hole in every cell, into a thick solid with one hole. It treats the hole as a charge in a layered dielectric (after Komsa and Pasquarello, Phys. Rev. Lett. 110, 095505, 2013), whose permittivity is the slab's own answer to a field in r²SCAN. With a hole the bands' fillings are held, with few or no empty bands, so VASP's warnings of too few bands and of their order are expected. The energy is minimised until a step gains under 3 meV, or for at most 16 steps (twice, if those still gain over 30), in PBEsol from the ground state's orbitals, and then in each other functional from the last one's. That aims at the state which grows out of the ground state, though where the hole pulls an empty level down, electrons can drift into it. Charges are Bader's, from critic2, and count the hole's own. They're only a rough guide to a shift, since a hole makes its atom's basin swell, and the border between two atoms of one element moves easily. So a species' gain of Bader electrons overstates what the hole draws from the slab, most of all where its atom is bonded to the surface. A bond here is a distance within about 0.4 Å of the sum of two covalent radii.", "scale": "The calculation gives only differences, so each functional is made to match one measured line of each element, which no shift depends on: B 1s at 199.98 eV in BCl3 gas (as given by Beach, 1985); Cl 2p3/2 at 207.39 eV in HCl gas (as given by Beach, 1985); O 1s at 539.9 eV in H2O gas (as given by Ozaki et al., 2016); Al 2p3/2 at 72.7 eV from the Fermi level in aluminium (as given by Preobrajenski et al., 2021), with HSE06 made to match r²SCAN on AlCl3 gas instead. ", "known_errors": "Our lab check was on OH, water and small molecules on oxides, half of them on TiO₂. r²SCAN missed 14 measured shifts between two lines of one element in one sample by 0.30 eV on average, or 11% of their mean size (HSE06 by 0.31 eV and PBEsol by 0.29 eV), and by 1.1 at most, and had the right sign in 14 of the 14 of 0.2 eV or more. It missed 4 distances between lines of unlike elements by 0.34 eV on average, or 0.16% (HSE06 by 0.26 eV and PBEsol by 0.53 eV), and by 0.5 at most. That met our own marks. It had no case like this one, with such a species on this sort of substrate, so these values' errors may be larger. The scale of Al is set in a metallic crystal, and carries over to other materials less well. On such scales r²SCAN's binding energies of gases were off from measurements by -0.1 to +0.1 eV for Sn, -1.2 to -0.3 eV for Ti, -1.1 to -0.3 eV for Cr, +0.3 to +0.4 eV for Fe and +0.2 to +0.9 eV for Co (at most 0.3%), and no other element was tested. A distance between such a line and another element's has that error too, and shifts between like compounds should be surer. On the molecules by which we chose the PAW files, r²SCAN's shifts differed on average from those of all-electron PySCF, whose whole core relaxes, by 0.10 eV for B (3%; 5 molecules; 0.12 eV in the final-state part alone), 0.09 eV for Cl (3%; 7 molecules; 0.03 eV in the final-state part alone), 0.03 eV for O (2%; 8 molecules; 0.05 eV in the final-state part alone) and 0.15 eV for Al (6%; 6 molecules; 0.09 eV in the final-state part alone). In tests on a few insulators and semiconductors, a line moved by 0.03 eV on average and 0.16 at most with the holes twice as far apart, at the same coverage (21 holes, in PBEsol); by 0.03 eV on average and 0.10 at most with a thicker slab (9 holes, in PBEsol); by 0.01 eV on average and 0.08 at most with a finer k-mesh (15 holes, in PBEsol); by 0.03 eV on average and 0.13 at most with a cutoff of 600 eV and exact projectors (9 holes, in r²SCAN). Between our thin slabs of one compound, the distance of the substrate's own lines from each other varies by up to about 0.4 eV (0.7 in SrTiO₃). No shift of a surface species from a free molecule was checked against measurements, and such a one also has the error of the face's vacuum level. The lines are for this coverage, and include the field of the species in the other cells. In three PBEsol tests outside metals, a quarter of the coverage moved a line by 0.14 to 0.37 eV, or 14 to 27% of the species' change to the vacuum level. A line also depends on its structure: bonds 0.02 Å shorter moved one molecule's Hf 4f by 0.22 eV.", "substrate": {"about": "Its own lines are of a hole on one atom near the clean slab's middle, which is only 4 Å under its outermost atoms, moved by their initial-state shifts to the mean of that element's atoms there.", "binding_energy_eV": {"Al 2p3/2": {"r²SCAN": 77.52, "HSE06": 77.42, "PBEsol": 77.28}, "O 1s": {"r²SCAN": 534.24, "HSE06": 534.16, "PBEsol": 534.34}}, "standard_deviation_of_those_atoms'_levels_in_r²SCAN_eV": {"Al": 0.13, "O": 0.04}, "electronic_permittivity_in_the_slab's_middle_in_r²SCAN": 3.1, "change_of_the_vacuum_level_from_the_clean_face's_in_r²SCAN_eV": 0.86}, "lines": [{"line": "B 1s", "atom": "B1", "which_is": "B in BCl, bonded to Cl, and to 3 O of the surface", "atoms_like_it_with_itself": 1, "bond_lengths_ang": {"Cl": [1.97], "surface O": [1.41, 1.41, 1.67]}, "height_over_the_clean_face's_outermost_heavy_atom_ang": 0.3, "binding_energy_eV": {"r²SCAN": 196.65, "HSE06": 196.56, "PBEsol": 196.64}, "shifts": [{"from": "free BCl3's B bonded to 3 Cl", "eV": {"r²SCAN": -3.33, "HSE06": -3.42, "PBEsol": -3.34}, "initial-state_part_in_r²SCAN_eV": -2.63, "final-state_part_in_r²SCAN_eV": -0.7}], "in_r²SCAN": {"bader_charge_without_and_with_the_hole_e": [2.31, 1.7], "species'_gain_of_bader_electrons_with_the_hole": 1.09, "correction_for_the_hole's_images_already_included_eV": 2.25}}, {"line": "Cl 2p3/2", "atom": "Cl2", "which_is": "Cl in BCl, bonded to B", "atoms_like_it_with_itself": 1, "bond_lengths_ang": {"B": [1.97]}, "height_over_the_clean_face's_outermost_heavy_atom_ang": 2.3, "binding_energy_eV": {"r²SCAN": 202.51, "HSE06": 202.48, "PBEsol": 202.56}, "shifts": [{"from": "free BCl3's Cl bonded to B", "eV": {"r²SCAN": -4.37, "HSE06": -4.41, "PBEsol": -4.3}, "initial-state_part_in_r²SCAN_eV": -3.2, "final-state_part_in_r²SCAN_eV": -1.17}], "in_r²SCAN": {"bader_charge_without_and_with_the_hole_e": [-0.76, 0.04], "species'_gain_of_bader_electrons_with_the_hole": 0.19, "correction_for_the_hole's_images_already_included_eV": 2.43}}, {"line": "O 1s", "atom": "O3", "which_is": "surface O bonded to H and 2 Al, and to B of the species", "atoms_like_it_with_itself": 1, "bond_lengths_ang": {"H": [0.97], "Al": [1.93, 2.13], "species B": [1.67]}, "height_over_the_clean_face's_outermost_heavy_atom_ang": 0.0, "binding_energy_eV": {"r²SCAN": 537.06, "HSE06": 537.0, "PBEsol": 537.04}, "shifts": [{"from": "the substrate's own line", "eV": {"r²SCAN": 2.82, "HSE06": 2.84, "PBEsol": 2.7}, "initial-state_part_in_r²SCAN_eV": 2.26, "final-state_part_in_r²SCAN_eV": 0.56}], "in_r²SCAN": {"bader_charge_without_and_with_the_hole_e": [-1.5, -1.03], "correction_for_the_hole's_images_already_included_eV": 2.21}}, {"line": "O 1s", "atom": "O4", "which_is": "surface O bonded to 2 Al, and to B of the species", "atoms_like_it_with_itself": 2, "bond_lengths_ang": {"Al": [1.83, 1.96], "species B": [1.41]}, "height_over_the_clean_face's_outermost_heavy_atom_ang": -0.1, "binding_energy_eV": {"r²SCAN": 534.84, "HSE06": 534.76, "PBEsol": 534.93}, "shifts": [{"from": "the substrate's own line", "eV": {"r²SCAN": 0.6, "HSE06": 0.61, "PBEsol": 0.59}, "initial-state_part_in_r²SCAN_eV": 0.13, "final-state_part_in_r²SCAN_eV": 0.47}], "in_r²SCAN": {"bader_charge_without_and_with_the_hole_e": [-1.65, -0.94], "correction_for_the_hole's_images_already_included_eV": 2.18}}], "agreement_of_the_functionals": {"shifts_whose_sign_they_agree_on": 4, "shifts_whose_sign_they_disagree_on": 0, "their_mean_span": "0.09 eV, or 3% of the shifts' mean size"}, "clean_face's_top_atoms'_binding_energies_in_r²SCAN_eV": ["O bonded to H and 2 Al, 0.0 Å deep: 535.89", "O bonded to 4 Al, 2.2 Å deep: 534.48"], "structure": {"about": "In Å, with z along the outward normal. The atoms with lines are numbered, and the rest of the species and the slab's nearest atoms follow.", "cell_ang": [[12.576, 0.0, 0.0], [-6.288, 10.891, 0.0], [0.0, 0.0, 19.0]], "atoms": ["B1 0.00 0.00 0.00", "Cl2 -0.07 0.13 1.97", "O3 -0.26 1.61 -0.33", "O4 1.29 -0.35 -0.42", "H -0.13 2.01 0.54", "O -1.12 -0.75 -0.42", "Al 2.60 0.68 -1.19", "Al -1.83 2.27 -1.24", "Al 1.75 -1.89 -1.55", "Al 0.94 2.80 -1.63", "H 0.82 -2.52 0.52", "H -2.56 0.91 0.54", "O 2.23 2.24 -0.34", "O 1.28 1.21 -2.52", "O 0.61 -2.86 -0.36", "O -1.52 0.84 -2.49", "O 0.21 -1.47 -2.54", "O 2.93 -0.73 -2.45", "O -0.68 3.21 -2.45", "O -2.91 1.14 -0.32", "O 0.63 4.20 -0.35", "O 3.11 -2.39 -0.33", "H 1.04 3.92 0.48", "Al -0.91 -2.38 -1.22", "O -2.19 3.77 -0.30", "H 3.83 -1.74 -0.26", "O 4.15 0.23 -0.36", "H -1.45 4.40 -0.28"]}, "run_times": ["the ground state of a slab in VASP, in PBEsol and then r²SCAN and then HSE06, with its answer to a field (154 atoms): 1,763 s on 16 vCPUs (Intel Xeon).", "a core hole of a slab in VASP, in PBEsol and then r²SCAN and then HSE06, 4 runs (154 atoms): 680 to 1,282 s each on 16 vCPUs (AMD EPYC, Intel Xeon)."]}